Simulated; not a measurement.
{"formula": "ScNi2P2", "space_group": "I4/mmm", "property": "plasma frequency and Fermi velocity", "method": {"name": "r²SCAN", "program": "The DFT code and BoltzTraP2 26.3.1", "known_error": "In our tests on 28 metals, its plasma frequencies missed the measured ones by 13% in the median and were mostly too high, most of all in the magnets Fe and FeSn, at 1.7 and 2.6 times the measured."}, "notes": ["BoltzTraP2 interpolated the bands from 264 irreducible k-points. The sums over the Fermi surface are at 300 K, without spin–orbit coupling. The plasma frequency is Drude's, unscreened. All electrons are taken to have one mean free path λ, which isn't calculated. Correlations that make electrons heavier are left out."], "values": {"plasma_frequency_eV": 4.07, "rms_fermi_velocity_1e5_m_per_s": 5.47, "resistivity_times_mean_free_path_1e-16_ohm_m2": 16.5, "lowest_plasma_frequency_eV": 3.89, "highest_plasma_frequency_eV": 4.41, "resistivity_times_mean_free_path_along_best_axis_1e-16_ohm_m2": 14.0, "resistivity_times_mean_free_path_along_worst_axis_1e-16_ohm_m2": 18.1}, "structure": {"cell": {"a": 3.738, "c": 9.235}, "sites": [["Sc", "2a", 0, 0, 0], ["Ni", "4d", 0, 0.5, 0.25], ["P", "4e", 0, 0, 0.3807]], "relaxed_in": "r²SCAN", "starting_structure": "a calculated one from the Open Quantum Materials Database"}, "ground_state": {"method": "r²SCAN", "program": "dft", "energy_above_hull_meV_per_atom": 6, "magnetic_order": "none"}, "notes_on_the_results": {"notes": ["The plasma frequency is 3.89 eV in the ab plane and 4.41 along c, with a root mean square of 4.07. On their own k-mesh, these sums have 0.27 states per eV and atom at the Fermi level.", "The resistivity times λ is 18.1 × 10⁻¹⁶ Ω m² in the ab plane and 14.0 along c, with a harmonic mean of 16.5."]}, "run_times": {"this_property": ["r²SCAN single point with band energies, 3 runs (5 atoms, 864 k-points): from 10 s (bands at 264 k-points) to 11 s (bands at 108 k-points) on 4 vCPUs (AMD EPYC), summing to 31 s.", "BoltzTraP2, band interpolation and Boltzmann transport, 2 runs (5 atoms, 3 bands): 5 s (108 irreducible k-points) and 5 s (264 irreducible k-points) on 4 vCPUs (AMD EPYC).", "Together these used 2.7 vCPU-minutes."]}}